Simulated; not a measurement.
{"formula": "NbWMo2", "space_group": "P4/mmm", "property": "electric field gradients and quadrupole couplings", "method": {"name": "r²SCAN", "program": "dft", "known_error": "In our tests on 74 crystals, 83 quadrupole couplings of various elements lay typically 10% from the measured ones, and within 25% four times in five, though small ones can be far off."}, "notes": ["The gradients are for atoms at rest. Vzz is the tensor's principal value of largest size. A coupling is the size of eQVzz/h, for the isotope's tabulated quadrupole moment Q (Stone, IAEA, INDC(NDS)-0833, 2021).", "Spin–orbit coupling is left out, which can move the gradients at and beside W. In our tests it moved some heavy elements' by next to nothing, and Bi's in Bi₂Se₃ by over half.", "We haven't compared a gradient at W with measurement, so the known error doesn't cover it."], "caution": "Some of these results are doubtful; see the notes after them.", "structure": {"cell": {"a": 4.509, "c": 3.186}, "sites": [["Nb", "1a", 0, 0, 0], ["W", "1c", 0.5, 0.5, 0], ["Mo", "2e", 0, 0.5, 0.5]], "relaxed_in": "r²SCAN", "starting_structure": "a calculated one from the Open Quantum Materials Database"}, "values": {"sites": {"Nb": {"Vzz_1e21_V_per_m2": -0.33, "asymmetry": 0.0, "Vzz_axis": "along c", "isotope": "93Nb", "quadrupole_coupling_size_MHz": 2.58, "highest_NQR_line_MHz": 0.431}, "W": {"Vzz_1e21_V_per_m2": 2.68, "asymmetry": 0.0}, "Mo": {"Vzz_1e21_V_per_m2": 3.34, "asymmetry": 0.88, "isotope": "95Mo", "quadrupole_coupling_size_MHz": 1.78, "highest_NQR_line_MHz": 0.479}}}, "ground_state": {"method": "r²SCAN", "program": "dft", "energy_above_hull_meV_per_atom": 9, "magnetic_order": "none"}, "notes_on_the_results": {"notes": ["At Nb, a coarser mesh of k-points changes the gradient by 14%.", "By Löwdin's projections, Nb's d orbitals hold 4.28 electrons, and dxy + dx²−y² − (dxz + dyz)/2 − dz² is −0.01, with z along the axis of Vzz. These counts move charge from anions to cations, so they compare only between sites with like neighbours, and to about 0.03 electron. A positive imbalance makes Vzz more positive, but uneven p orbitals, which aren't counted, often outweigh it.", "At W and Mo, a coarser mesh of k-points may change the gradient by up to a quarter, or by 0.04 × 10²¹ V/m² where it is small.", "Where the asymmetry is near 1, Vzz's sign and axis say little.", "The remaining notes are on the crystal's structure and ground state.", "The crystal lies 9 meV per atom above another structure of this formula, one from OQMD in space group Fm-3m."]}, "run_times": {"this_property": ["r²SCAN single point with electric field gradients (4 atoms, 15,876 k-points): 18 s on 16 vCPUs (Intel Xeon).", "r²SCAN single point with electric field gradients (4 atoms, 5,832 k-points): 17 s on 4 vCPUs (AMD EPYC).", "r²SCAN single point (4 atoms, 3,328 k-points): 27 s on 4 vCPUs (AMD EPYC).", "Together these used 7.7 vCPU-minutes."]}}